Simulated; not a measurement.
{"formula": "Mo2O3F", "space_group": "Cmcm", "property": "band gap", "method": {"name": "HSE06, without phonons or spin–orbit coupling", "program": "our DFT code", "known_error": "In our tests HSE06 and r²SCAN disagreed on which magnets are half-metals, as on Co₂MnSi and Co₂FeSi, and we have no test of one spin's gap against measurement."}, "notes": ["HSE06 exaggerates a metal's splitting of the spins, and can make a half-metal of one that really has no such gap, or no moments.", "The calculation keeps the crystal's symmetry, so it could miss a gap that needs orbitals or charges to order, or atoms to pair.", "Spin–orbit coupling, which is left out, can open a gap in a partly filled 4d or 5d shell.", "An atomic sphere holds only a third to three quarters of a 4d or 5d ion's spin.", "The remaining notes are on the crystal's structure and ground state.", "In r²SCAN+U, our DFT code puts Mo₂O₃, of which our lists have no measured sample, 0.2 eV per Mo below a mixture of Mo and MoO₂, with the metal at its fitted energy. VASP, whose U acts on other orbitals, puts it 0.1 eV above. So the energy of a reaction in which trivalent Mo changes its valence is unsure by a few tenths of an eV per Mo, which can bear on the energy above the hull.", "r²SCAN+U can choose the wrong magnetic order, or give one to a crystal that really has none."], "caution": "The crystal's structure or ground state is in some doubt; see the notes after the results.", "values": {"band_gap_eV": 0.0, "gap_of_one_spin_eV": 4.77, "sizes_of_the_largest_moments_within_atomic_spheres_μB": {"Mo": 1.51}}, "structure": {"cell": {"a": 6.575, "b": 6.873, "c": 6.508}, "sites": [["Mo", "4a", 0, 0, 0], ["Mo", "4c", 0, 0.4738, 0.25], ["O", "4c", 0, 0.1799, 0.25], ["O", "8e", 0.3042, 0, 0], ["F", "4c", 0, 0.7988, 0.25]], "relaxed_in": "r²SCAN+U (U = 2.7 eV on Mo)", "starting_structure": "a calculated one from the Alexandria database"}, "ground_state": {"method": "r²SCAN+U", "program": "our DFT code", "energy_above_hull_meV_per_atom": 42, "band_gap_eV": 0.0, "magnetic_order": "ferromagnetic"}, "notes_on_the_results": {"notes": ["The valence and conduction bands overlap, by at least 0.25 eV.", "It is a half-metal in HSE06: the minority spin has a gap of 4.77 eV, with the Fermi level about 3.6 eV above the gap's lower edge.", "In r²SCAN+U it is a half-metal too.", "The remaining notes are on the crystal's structure and ground state.", "A U works against bonds between atoms of Mo or W, and favours moments in their place. In this crystal, atoms of Mo or W have moments, and their polyhedra share edges or faces. Not all such neighbours really bond. But if these do, their moments, their couplings and the gap may be false, and a form with shorter bonds may be more stable. An oxide may also seem much more stable than it is: of 36 with such moments, the U lowered the energy above the hull in 28, and by over 100 meV per atom in 11.", "The crystal comes out as a metal with its U, which suits insulators: a U favours moments, and an order of charges or orbitals that would open a gap can be missed."]}, "run_times": {"this_property": ["Our DFT code, HSE06 single point with band energies (12 atoms, 108 k-points, bands at 10 k-points, spin-polarised): 48 s on 16 vCPUs (AMD EPYC).", "Our DFT code, PBEsol+U single point, 6 runs (12 atoms, 3×3×3 k-mesh, spin-polarised): 3 to 7 s each on 4 vCPUs (AMD EPYC), summing to 33 s.", "Our DFT code, PBEsol+U search for the lowest filling of the orbitals (12 atoms, 3×3×3 k-mesh, spin-polarised, light settings): 9 s on 4 vCPUs (AMD EPYC).", "Our DFT code, HSE06 single point (12 atoms, 108 k-points, spin-polarised): 30 s on 16 vCPUs (AMD EPYC).", "Together these used 24 vCPU-minutes."]}}